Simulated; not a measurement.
{"formula": "CsTlY2S4", "space_group": "P-6m2", "property": "lattice thermal conductivity", "of": {"temperature_K": 600}, "method": {"name": "the phonons' Boltzmann equation with three-phonon, four-phonon and isotope scattering, and wave-like tunnelling between branches, on forces from r²SCAN+rVV10", "program": "The DFT code, phono3py 4.13 and FourPhonon 1.3, with our own scripts for the force constants", "known_error": "In our test of r²SCAN near 300 K on 7 crystals with such strongly damped phonons, it was typically a factor of 1.4 from the measured value, and mostly too low."}, "notes": ["The crystal is taken as perfectly ordered, and any mixing of its elements on one kind of site, as in a solid solution, would usually lower the conductivity, and greatly if their masses differ widely.", "The conductivity is a mean over directions, for the perfect lattice as it is at 0 K, whether or not that survives to this temperature.", "The force constants were fitted to the forces in 108 randomly displaced supercells, with Born charges found by perturbation theory with r²SCAN.", "The strongest bonds set the cubic forces' share, which says little of a loosely held atom.", "The carriers' medians are weighted by the heat that each mode carries, and that of the free path needn't be the product of the other two. These medians follow whichever modes still carry the heat, so more scattering can raise them.", "The carriers' speed along a direction is only its part that way, and the figures that name no direction are of the mean.", "Branches are counted from the lowest at each wavevector.", "The phonons' mesh has 1,445 wavevectors, and a listed mode's share of the heat is that of all its equivalent wavevectors together. The modes nearest Γ also stand for the longer waves that the mesh misses, so their shares, and those of the lowest frequencies, depend on the mesh. The four-phonon rates are sampled at random, so the lifetime and share of a mode that is scattered mostly that way can be far off.", "Tunnelling between branches is in the conductivity, and is left out of the shares of the heat and of the medians.", "Wavevectors q are in the reciprocal axes of the conventional cell.", "The vibrations are calculated without spin–orbit coupling, which can shift them with such heavy atoms.", "The remaining notes are on the crystal's structure and ground state.", "The gap in r²SCAN+rVV10 is typically 20 to 30% too narrow, by our tests.", "With spin–orbit coupling a gap in r²SCAN+rVV10 is usually too narrow, so it needn't be nearer the real one than the gap without."], "caution": "Some of these results are doubtful; see the notes after them.", "structure": {"cell": {"a": 4.025, "c": 15.469}, "sites": [["Cs", "1a", 0, 0, 0], ["Tl", "1d", "1/3", "2/3", 0.5], ["Y", "2i", "2/3", "1/3", 0.2601], ["S", "2g", 0, 0, 0.3557], ["S", "2h", "1/3", "2/3", 0.1641]], "relaxed_in": "r²SCAN+rVV10", "starting_structure": "a calculated one from the Open Quantum Materials Database"}, "values": {"conductivity_W_per_m_K": 1.3, "conductivity_by_axis_W_per_m_K": {"a": 1.6, "b": 1.6, "c": 0.7}, "isotopically_pure_conductivity_W_per_m_K": 1.3, "conductivity_in_100_nm_grains_W_per_m_K": 1.1, "conductivity_by_axis_within_one_100_nm_grain_W_per_m_K": {"a": 1.4, "b": 1.4, "c": 0.42}, "frequency_below_which_heat_is_carried_in_100_nm_grains_cm-1": {"50%": 96, "90%": 157}, "percent_of_heat_by_the_lowest_three_branches_in_100_nm_grains": 24, "lattice_thermal_diffusivity_mm2_per_s": 0.86, "isochoric_heat_capacity_MJ_per_m3_K": 1.5, "heat_carriers": {"median_free_path_nm": 4.8, "median_speed_km_per_s": 2.2, "median_lifetime_ps": 2.5, "percent_of_heat_capacity_that_carries_half_the_heat": 4.4}, "heat_carriers_along_the_best_direction": {"median_speed_km_per_s": 1.7, "median_lifetime_ps": 2.0, "percent_of_heat_capacity_that_carries_half_the_heat": 3.3}, "heat_carriers_along_the_worst_direction": {"median_speed_km_per_s": 2.2, "median_lifetime_ps": 20, "percent_of_heat_capacity_that_carries_half_the_heat": 0.05}, "frequency_below_which_heat_is_carried_cm-1": {"50%": 79, "90%": 153}, "percent_of_heat_by_frequency_cm-1": {"0 to 25": 25, "25 to 50": 14, "50 to 75": 10, "75 to 100": 12, "100 to 125": 17, "125 to 150": 12, "150 to 175": 5, "175 to 200": 0, "200 to 225": 2, "over 225": 4}, "percent_of_heat_by_branch": {"1": 7, "2": 15, "3": 13, "4": 4, "5": 5, "6": 3, "7 to 24": 54}, "modes_that_carry_the_most_heat": [{"branch": 3, "at": "q = (0, 0, 1/5)", "equivalent_wavevectors": 2, "frequency_cm-1": 19, "speed_km_per_s": 4.3, "lifetime_ps": 95, "percent_of_heat": 5.9}, {"branch": 2, "at": "q = (1/17, 0, 1/5)", "equivalent_wavevectors": 12, "frequency_cm-1": 17, "speed_km_per_s": 2.2, "lifetime_ps": 47, "percent_of_heat": 4.9}, {"branch": 2, "at": "q = (1/17, 0, 0)", "equivalent_wavevectors": 6, "frequency_cm-1": 13, "speed_km_per_s": 2.2, "lifetime_ps": 64, "percent_of_heat": 4.2}, {"branch": 3, "at": "q = (1/17, 0, 1/5)", "equivalent_wavevectors": 12, "frequency_cm-1": 28, "speed_km_per_s": 3.3, "lifetime_ps": 9.1, "percent_of_heat": 2.2}, {"branch": 3, "at": "q = (1/17, 0, 0)", "equivalent_wavevectors": 6, "frequency_cm-1": 23, "speed_km_per_s": 3.5, "lifetime_ps": 12, "percent_of_heat": 2.1}, {"branch": 1, "at": "q = (1/17, 0, 1/5)", "equivalent_wavevectors": 12, "frequency_cm-1": 17, "speed_km_per_s": 2.2, "lifetime_ps": 14, "percent_of_heat": 1.4}, {"branch": 2, "at": "q = (1/17, 0, 2/5)", "equivalent_wavevectors": 12, "frequency_cm-1": 24, "speed_km_per_s": 1.9, "lifetime_ps": 20, "percent_of_heat": 1.2}, {"branch": 5, "at": "q = (1/17, 0, 2/5)", "equivalent_wavevectors": 12, "frequency_cm-1": 41, "speed_km_per_s": 3.3, "lifetime_ps": 5.2, "percent_of_heat": 0.9}], "heat_capacity_weighted_anharmonic_linewidth_percent_of_frequency": 4.6, "that_linewidth_without_four_phonon_scattering_percent": 2.5, "cubic_forces_at_classical_thermal_displacements_percent_of_harmonic": 27, "four_phonon_percent_of_heat_carrying_phonons_scattering": 21, "tunnelling_percent_of_conductivity": 9}, "ground_state": {"method": "r²SCAN+rVV10", "program": "dft", "energy_above_hull_meV_per_atom": 2, "magnetic_order": "none"}, "notes_on_the_results": {"notes": ["The conductivity would be 33% higher without four-phonon scattering, and 1% lower in the relaxation-time approximation.", "Our own correction for the longest sound waves, which phono3py's mesh samples poorly, gives 7% of the conductivity.", "The grains' walls are taken to scatter every phonon. The conductivity in grains includes 0.11 W/(m K) of tunnelling, which was calculated again with the walls' scattering added to the modes' widths. The values by axis within one grain include tunnelling.", "Tunnelling isn't calculated again for the mean values without four-phonon scattering and with one isotope of each element, but is held at 0.11 W/(m K).", "By the fitted force constants, the lowest optical mode at Γ is 40 cm⁻¹, moving the atoms mostly perpendicular to c, with 62% of its kinetic energy on Tl and 29% on Cs; and the lowest mode of the waves that double the cell, at A, is 22 cm⁻¹, moving the atoms mostly perpendicular to c, with 67% of its kinetic energy on Tl, 20% on Y and 13% on S. Under 40 cm⁻¹ the fit can be off by tens of cm⁻¹, and can hide a weak instability. A mode can be low because its atoms are heavy, so these shares needn't show which atom is held most loosely.", "At 600 K its phonons are strongly damped. Heat then also shifts their frequencies, which is left out, and can change the value by a third or more.", "A separate calculation of its harmonic spectrum, by frozen waves, found no imaginary mode at its own wavevectors."]}, "run_times": {"this_property": ["Drawing of randomly displaced supercells: 1 s on 4 vCPUs (AMD EPYC).", "r²SCAN+rVV10 single point, 86 runs: from 4 s (24 atoms, 18 k-points) to 27 s (40 atoms, 4 k-points) on 16 vCPUs, summing to 15 min.", "r²SCAN+rVV10 single point, 26 runs: from 11 s (24 atoms, 9 k-points) to 31 s (32 atoms, 6 k-points) on 4 vCPUs (Intel Xeon), summing to 9.6 min.", "r²SCAN DFPT permittivity and Born charges with their ground state (8 atoms, 98 k-points, further k-points of its own for the field's response): 16 s on 16 vCPUs (Intel Xeon).", "phono3py and FourPhonon, phonon Boltzmann transport with three-phonon scattering and randomly sampled four-phonon processes, after a fit of force constants to given forces (8 atoms, 1,445 three-phonon q-points): 4.8 min on 16 vCPUs (AMD EPYC).", "Together these used 5.9 vCPU-hours."]}}